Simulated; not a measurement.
{"formula": "BiSnTe2", "space_group": "Cmcm", "property": "optical response and colour of a metal", "method": {"name": "r²SCAN+rVV10", "program": "dft", "known_error": "In our tests on 21 metals, its reflectance near 633 nm missed the measured one by 4 percentage points in the median, but by 19 to 28 in copper, TiN and AuAl₂, and in an earlier test by 38 in VN."}, "notes": ["The spectrum is that of independent particles, without local fields or spin–orbit coupling. The free electrons' damping isn't calculated, but taken as 0.1 eV. The transitions between bands are smeared by 0.1 eV, and their lifetimes, which would smooth peaks and dips, are left out.", "A reflectance is a flat surface's at normal incidence, and the colour is that of its mirror reflection in daylight. They and ε are means over polarisations. The film is free-standing and has that mean ε, and the sunlight is AM1.5G. The sphere is far smaller than the wavelength, and a value for a range is a mean over photon energy. The dip is the lowest clear local minimum from 390 to 750 nm, and its place is only rough.", "Local fields would change ε most for light polarised perpendicular to its layers.", "The lowest plasmon is taken as the first energy at which ε₁ rises through zero with an ε₂ under 2, or under 5 if that zero is sharp. The strongest peak of energy loss can lie far higher. Over 8 eV ε₁ often grazes zero, so the plasmon can be many eV wide, and another zero could have counted. Its energy hasn't been tested against measurement."], "structure": {"cell": {"a": 4.575, "b": 25.304, "c": 4.399}, "sites": [["Bi", "4c", 0, 0.0559, 0.25], ["Sn", "4c", 0, 0.3119, 0.25], ["Te", "4c", 0, 0.1826, 0.25], ["Te", "4c", 0, 0.4318, 0.25]], "relaxed_in": "r²SCAN+rVV10", "starting_structure": "a calculated one from the Alexandria database"}, "values": {"unscreened_plasma_energy_of_free_electrons_eV": 4.88, "least_unscreened_plasma_energy_over_polarisations_eV": 4.71, "polarisation_of_plasmon_and_onset": "none, as they are those of the mean ε", "lowest_plasmon_eV": 15.45, "interband_onset_eV": null, "reflectance_percent": {"450 nm": 70, "550 nm": 72, "633 nm": 66, "650 nm": 65}, "permittivity_at_633_nm": {"ε1": -8.0, "ε2": 37}, "dip_in_reflectance": {"wavelength_nm": 670, "reflectance_percent": 64}, "interband_ε2": {"0.5 eV": 83, "0.75 eV": 48, "1 eV": 43, "1.25 eV": 41, "1.5 eV": 37, "2 eV": 37, "3 eV": 12, "5 eV": 2.8}, "plasmonic_quality_−ε1/ε2_at_633_nm": 0.21, "colour_CIELAB": {"L*": 87, "a*": -3, "b*": 1, "C*": 3}, "sunlight_absorbed_by_an_opaque_piece_percent": 31, "daylight_through_a_10_nm_film_percent": 13, "width_of_hyperbolic_range_eV": 0.0, "absorption_of_a_small_sphere_in_water_um2_per_um3": {"400 to 700 nm": 10, "700 to 1350 nm": 3.8}, "mean_interband_ε2_from_800_to_2500_nm": 47}, "ground_state": {"method": "r²SCAN+rVV10", "program": "dft", "energy_above_hull_meV_per_atom": 100, "magnetic_order": "none"}, "notes_on_the_results": {"notes": ["The free electrons' plasma energy is 4.88 eV (4.9 along a, 5.0 along b and 4.7 along c). With the transitions between bands, the lowest plasmon lies at 15.45 eV, where the mean ε₁ rises through zero and ε₂, with the free electrons' part, is 0.40.", "Up to 8 eV, the mean ε₂ of the transitions between bands has a local peak of 4.8 at 7.2 eV. It is already over 1 at 0.3 eV, the lowest energy that is looked at, so no onset is given. A clear window, in which it stays under 1 just above the plasmon, is looked for only where the plasmon lies under 5 eV.", "At 633 nm, depending on the polarisation, it reflects 69% along a, 60% along b and 69% along c, a contrast of 10 points by the unrounded values.", "The absorption of a small sphere of it in water has no strong, clear peak between 0.5 and 5 eV, but rises to 186 μm² per μm³ by 5 eV. The sphere's plasmon needs ε₁ near −3.5 and a small ε₂.", "From 5.85 eV to 6.45 eV, ε₁ is negative for one polarisation and positive for another, and that is the widest of several such stretches. But to count as hyperbolic it has to be larger in size than ε₂ in both, and no such range is 0.05 eV wide. Within that stretch it comes nearest at 6.00 eV, where ε is −0.48 + 3.1i along a, −1.4 + 3.2i along b and 0.42 + 3.7i along c."]}, "run_times": {"this_property": ["r²SCAN+rVV10 single point with independent-particle optics (8 atoms, 240 k-points, 133 bands, k·p interpolation between the k-points): 4.3 min on 4 vCPUs (Intel Xeon)."]}}